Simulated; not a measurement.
{"subject": "Segregation of S to the coincidence interface of Rh(111) with Si-terminated 3C-SiC(111)", "series": ["Guests at the coincidence interface of Rh(111) with Si-terminated 3C-SiC(111), in which the guest changes", "S at the interfaces of Rh (fcc), in which the other material or the faces that meet changes"], "method": "Plane-wave PAW r²SCAN, at a cutoff of 450 eV, with no spin–orbit coupling, zero-point energy or entropy. The periodic cell has 156 sites and one guest for every 0.75 nm² of the interface, 9.3 Å from its images. Its size is fixed, and its second interface, whose atoms are held, is 15.2 Å away across the Rh. The learned potential PET-MAD proposed forms at the interface from 49 starts. r²SCAN relaxed 7 of those forms, mostly the likeliest to be lowest. The perfect crystal, in a cell of 108 sites, was searched likewise. The starts had the guest both on sites and in holes, and an atom that it replaces goes to the perfect crystal. A guest beside a vacancy wasn't tried, and a large one may lie lower there. Nor was it tried on the sites of the SiC or inside that, where it may lie lower. Relaxations ran to 0.015 eV/Å, looser than the program's default, on 6 k-points with a Gaussian smearing of 0.25 eV. Each energy is a single point on 33 k-points, at a smearing of 0.15 eV, with a search for lower electronic states, extrapolated to no smearing. In those the program solves a few k-points and interpolates to the rest, which isn't its default, and the search's trials take a coarser mesh. The other cells' meshes are about as dense. The other methods are such single points on r²SCAN's lowest structures, scaled to their own volume of Rh: PBEsol (390 eV, lengths × 0.9943) and RPBE (390 eV, lengths × 1.0142). Neighbours are an element's atoms up to 1.25 times as far as its nearest. A segregation energy is a form's energy less that of the guest's lowest form in the perfect crystal, so a negative one means that the interface binds it. Whether the guest would dissolve or precipitate isn't tested.", "known_errors": "In our tests on 6 cases at interfaces, twice the area moved the lowest segregation energy by 0.04 eV on average (8% of the mean size, and at most 0.11 eV), and the change in the work of separation by 0.07 eV on average (8% of the mean size, and at most 0.18 eV). Harder searches on other potentials found a form over 0.05 eV lower, in the bulk or at the interface, in none of 20 random cases, and on the faces in 4 of 20. None of those tests had a compound wire or SiO2. ", "lab_check": "Too few measurements could be compared to pass or fail our segregation energies at interfaces. Against the only one, a loosely measured enthalpy at Al's interface with Al₂O₃, r²SCAN bound the guest too weakly, by 57% of the measured size.", "clean_interface": {"method": "r²SCAN", "surface_cells_of_wire_and_partner": [4, 3], "angle_between_their_shortest_lattice_vectors_deg": 30.0, "wire_strain_percent": 0, "partner_principal_strains_percent": [0.7, 0.7], "wire_thickness_A": 15.2, "partner_thickness_A": 10.2, "wire_atoms_in_a_full_layer": 12, "wire_atoms_added_at_the_interface": 0, "wires_outer_layers": [{"atoms": 12, "spacing_from_the_partners_first_layer_A": 2.18}], "pairs_across_the_interface": {"Rh-C": {"shortest_A": 2.6, "within_2.62_A": {"pairs_per_nm2": 4.0, "mean_A": 2.6}}, "Rh-Si": {"shortest_A": 2.37, "within_3.04_A": {"pairs_per_nm2": 24.0, "mean_A": 2.56}}}, "work_of_separation_J_m2": 4.39, "work_of_parting_one_layer_within_the_wire_J_m2": 3.78, "found_by": "learned potentials' searches over translations and the number of the wire's atoms, with the lowest forms relaxed in r²SCAN. The orientation and termination were chosen, and the interface was kept sharp."}, "in_the_perfect_crystal": [{"form": "in place of Rh", "r²SCAN": {"site_without_the_guest": {"neighbours": "12 Rh at a mean 2.69 Å", "Voronoi_volume_A3": 13.7}, "guest_off_that_site_A": 0.58, "guest_to_neighbours_A": {"Rh": [2.33, 2.33, 2.34, 2.34, 2.76, 2.76, 2.77, 2.77]}, "guest_Voronoi_volume_A3": 13.6, "largest_move_of_the_host_A": 0.03, "guest_Bader_charge_e": -0.33}}, {"form": "interstitial", "r²SCAN": {"nearest_site_of_the_clean_cell_A": 1.9, "guest_to_neighbours_A": {"Rh": [2.13, 2.13, 2.13, 2.13, 2.13, 2.13]}, "guest_Voronoi_volume_A3": 9.7, "largest_move_of_the_host_A": 0.23, "guest_Bader_charge_e": -0.2, "above_the_lowest_eV": 0.86}}], "at_the_interface": [{"form": "in place of Rh, 2.6 Å from the plane", "such_places_per_nm2": 11.99, "r²SCAN": {"site_without_the_guest": {"neighbours": "12 Rh at a mean 2.69 Å", "Voronoi_volume_A3": 13.8}, "guest_off_that_site_A": 0.88, "guest_to_neighbours_A": {"Rh": [2.24, 2.3, 2.33, 2.35, 2.39]}, "guest_Voronoi_volume_A3": 13.8, "largest_move_of_the_host_A": 0.4, "guest_Bader_charge_e": -0.33, "segregation_energy_eV": -0.72}}, {"form": "in place of Rh, 1.5 Å from the plane", "such_places_per_nm2": 4.0, "r²SCAN": {"site_without_the_guest": {"neighbours": "1 C at a mean 2.60 Å, 9 Rh at a mean 2.72 Å and 3 Si at a mean 2.76 Å", "Voronoi_volume_A3": 14.1}, "guest_off_that_site_A": 0.69, "guest_to_neighbours_A": {"Rh": [2.27, 2.39, 2.39, 2.42, 2.48, 2.6]}, "guest_Voronoi_volume_A3": 13.9, "largest_move_of_the_host_A": 0.12, "guest_Bader_charge_e": -0.37, "segregation_energy_eV": -0.67}}, {"form": "in place of Rh, 1.1 Å from the plane (the roomiest site)", "such_places_per_nm2": 11.99, "r²SCAN": {"site_without_the_guest": {"neighbours": "1 Si at a mean 2.37 Å and 9 Rh at a mean 2.68 Å", "Voronoi_volume_A3": 14.1}, "guest_off_that_site_A": 0.55, "guest_to_neighbours_A": {"Rh": [2.29, 2.36, 2.36, 2.38, 2.54, 2.75], "Si": [2.85, 3.33]}, "guest_Voronoi_volume_A3": 14.1, "largest_move_of_the_host_A": 0.4, "guest_Bader_charge_e": -0.42, "segregation_energy_eV": -0.53}}, {"form": "in place of Rh, 3.3 Å from the plane (the tightest site)", "such_places_per_nm2": 4.0, "r²SCAN": {"site_without_the_guest": {"neighbours": "12 Rh at a mean 2.68 Å", "Voronoi_volume_A3": 13.6}, "guest_off_that_site_A": 0.56, "guest_to_neighbours_A": {"Rh": [2.31, 2.33, 2.35, 2.35, 2.72, 2.74, 2.78, 2.81]}, "guest_Voronoi_volume_A3": 13.5, "largest_move_of_the_host_A": 0.06, "guest_Bader_charge_e": -0.34, "segregation_energy_eV": -0.3}}, {"form": "interstitial, 2.1 Å from the plane", "such_places_per_nm2": 11.99, "r²SCAN": {"nearest_site_of_the_clean_cell_A": 1.76, "guest_to_neighbours_A": {"Rh": [2.11, 2.14, 2.14, 2.16, 2.2, 2.28]}, "guest_Voronoi_volume_A3": 10.3, "largest_move_of_the_host_A": 0.55, "guest_Bader_charge_e": -0.25, "segregation_energy_eV": -0.08}}, {"form": "interstitial, 2.3 Å from the plane", "such_places_per_nm2": 4.0, "r²SCAN": {"nearest_site_of_the_clean_cell_A": 1.36, "guest_to_neighbours_A": {"Rh": [2.05, 2.09, 2.09, 2.1]}, "guest_Voronoi_volume_A3": 11.5, "largest_move_of_the_host_A": 0.69, "guest_Bader_charge_e": -0.17, "segregation_energy_eV": 0.12}}], "lowest_form": {"segregation_energy_eV": {"r²SCAN": -0.72, "PBEsol": -0.62, "RPBE": -0.63}, "agreement": "The methods agree on the sign. In r²SCAN, PBEsol and RPBE the interface binds the guest. They span 0.10 eV, or 14% of the largest."}, "cohesion": {"method": "The cell is parted between its two materials by 13 Å of vacuum, with a dipole correction, and relaxed. The change in the work of separation is the guest's energy on the faces less that in its lowest form at the interface (Rice and Wang's measure), so a positive one strengthens it and a negative one embrittles it. This is ideal brittle parting, with no plasticity, and it matters only as far as the guest gathers there. r²SCAN relaxed 4 of the potential's forms on the faces. The two materials stay joined at the cell's second interface.", "lab_check": "This sort missed its lab check, of the sign of a guest's effect on adhesion. With the guest in the lowest form that counted on either face, r²SCAN (in some cases r²SCAN+rVV10) had the right sign in 12 of 13 cases where it lowers a measured adhesion, and in 6 of 11 where it raises one (3 of 11 before we found values on oxides' faces unsound, and stopped counting them). With the guest kept on the wire's face those were 9 of 13 and 9 of 11. Most of the measurements are loose, and a bare face can be far more reactive than a real one.", "doubts": ["Some of these results are doubtful; see the notes after them."], "with_the_guest_on_the_face_of_the_wire": {"form": "added, 1.7 Å beyond the outermost plane of the face of Rh", "r²SCAN": {"guest_to_neighbours_A": {"Rh": [2.25, 2.25, 2.25]}, "largest_move_of_the_host_A": 0.1, "guest_Bader_charge_e": -0.3, "change_in_work_function_eV": 0.06, "segregation_energy_eV": -3.51}, "change_in_work_of_separation_eV_per_guest": {"r²SCAN": -2.78, "PBEsol": -2.83, "RPBE": -2.69}, "at_this_coverage": {"r²SCAN": {"J_m2": -0.59, "percent_of_the_clean_work": -13.5}}, "agreement": "The methods agree on the sign. In r²SCAN, PBEsol and RPBE it lowers the work of separation of the interface. They span 0.14 eV, or 5% of the largest."}, "with_the_guest_on_the_face_of_the_other_material": {"form": "added, 1.7 Å beyond the outermost plane of the face of SiC", "r²SCAN": {"guest_to_neighbours_A": {"Si": [2.4, 2.4, 2.41], "C": [2.97, 2.98, 2.98]}, "largest_move_of_the_host_A": 0.16, "guest_Bader_charge_e": -1.16, "change_in_work_function_eV": -0.98, "segregation_energy_eV": -3.45}, "change_in_work_of_separation_eV_per_guest": {"r²SCAN": -2.73, "PBEsol": -3.09}, "at_this_coverage": {"r²SCAN": {"J_m2": -0.58, "percent_of_the_clean_work": -13.3}}}, "notes_on_the_results": {"doubts": ["In r²SCAN, PBEsol and RPBE, on the faces, the cell without the guest is magnetic, and the guest can change its moments.", "The clean Rh parts more easily within itself, so this isn't where the joint would break, and its own atoms may also gain by staying on the other face."]}}, "structure": {"about": "The lowest form at the interface, relaxed in r²SCAN, in Å, from the guest outwards. The interface is normal to z.", "cell": [[8.062, 4.654, 0.0], [-8.062, 4.654, 0.0], [0.0, 0.0, 25.422]], "atoms": "S 0.00 0.00 0.00; Rh 0.83 -0.55 2.00; Rh 2.17 0.22 -0.75; Rh -0.48 1.78 1.43; Rh 0.80 -2.08 -0.75; Rh -1.87 -0.56 1.37; Rh 0.84 2.56 -0.78; Rh -1.87 -2.13 -0.79; Rh 2.21 1.81 1.45; Rh 0.83 0.99 -2.94; Rh -1.87 2.56 -0.74; Rh -0.50 -2.88 1.45; Rh -0.52 -1.32 -2.95; Rh -3.22 0.22 -0.75; Rh -1.84 0.99 -2.90; Rh 3.51 -0.56 1.45; Si -0.04 1.03 3.71; Rh 2.16 -1.34 -2.94; Rh 2.20 -2.89 1.45; Rh -3.18 1.79 1.43; Rh 3.52 -2.10 -0.77; Si -0.04 -2.19 3.70; Rh 3.52 2.55 -0.73; C 0.89 -0.58 4.29; Rh 0.82 4.10 1.44; Rh -0.52 3.30 -2.92; Rh -3.19 -1.33 -2.93; Si -2.65 -0.57 3.64; Si 2.74 -0.58 3.71; Rh 3.53 1.00 -2.92; Rh 0.83 -3.67 -2.92; C -1.81 0.97 4.36; Rh -4.52 -0.55 1.58; Rh 2.19 3.32 -2.93; Rh 4.89 0.23 -0.73; C 0.88 2.53 4.37; Si 2.64 2.48 3.67; C -1.81 -2.12 4.36; Si -2.72 2.48 3.66; Rh 0.84 -0.56 -5.12; Rh 4.88 1.76 1.44; Rh -0.51 1.77 -5.12; Rh -1.84 -0.56 -5.12; Si 0.03 4.08 3.67; Rh -4.54 1.00 -2.93; C 3.57 0.98 4.37; C 0.88 -3.69 4.37; Rh 4.86 -1.33 -2.93; Rh 2.19 1.77 -5.12; Rh -0.50 -2.89 -5.12; Rh -5.87 0.21 -0.72; C 3.58 -2.14 4.37; C -4.49 -0.58 4.20; Rh 3.53 -0.55 -5.12; Rh 2.18 -2.89 -5.12; Rh -3.19 1.76 -5.12; Si 0.88 -0.58 6.20; Rh 6.21 -0.55 1.58; Si 5.33 1.02 3.66; Si -1.81 0.97 6.23; Rh 0.85 4.09 -5.11; Si -5.42 1.02 3.66; Si 0.88 2.53 6.24; Si -1.81 -2.12 6.23; Rh -4.53 -0.56 -5.12; C -0.91 -0.57 6.83; Rh 6.23 0.98 -2.94; C 1.77 0.97 6.84; Si 3.56 0.98 6.23; Rh 4.87 1.77 -5.11; Si 0.88 -3.68 6.23; Rh -0.50 0.21 -7.32; C -0.92 2.54 6.83; C 1.77 -2.12 6.84; Si 3.56 -2.13 6.23; C 6.25 -0.58 4.21; Rh 7.56 0.20 -0.73; Rh 2.19 0.21 -7.32; Si -4.50 -0.57 6.17; Rh 0.85 -2.12 -7.32; Rh 0.85 2.54 -7.29; C -3.61 0.96 6.83; C -0.92 -3.69 6.83; Rh -1.84 -2.12 -7.29; Rh -1.84 2.54 -7.32; Rh -3.18 0.21 -7.32; C -3.61 -2.11 6.83; Rh 6.21 -0.57 -5.12; C 4.47 -0.57 6.83; Rh 3.54 -2.12 -7.28; Rh 3.53 2.54 -7.31; Si -0.91 -0.57 8.72; Rh 4.88 0.21 -7.32; Si 6.25 -0.57 6.18; Si 1.76 0.97 8.73; Si -0.93 2.54 8.72; Si 1.76 -2.12 8.73; C -6.28 -0.57 6.83; Rh -5.87 0.21 -7.32; C -0.03 0.99 9.34; Si -3.61 0.97 8.72; Si -0.93 -3.68 8.72; Rh 0.85 1.00 -9.49; C -0.04 -2.14 9.34; Rh -0.50 -1.35 -9.49; Si -3.61 -2.12 8.72; C 2.67 -0.57 9.34; C -2.70 -0.57 9.34; Rh -1.83 0.98 -9.55; Si 4.46 -0.57 8.72; Rh 2.21 -1.35 -9.48; C 2.65 2.52 9.34; C -2.72 2.52 9.34; Rh -0.48 3.31 -9.48; Rh -3.16 -1.35 -9.48; C -0.01 4.08 9.34; Rh 3.54 0.99 -9.55; Rh 0.85 -3.67 -9.55; Rh 2.19 3.30 -9.48; Rh 7.57 0.22 -7.31; Rh -4.53 1.00 -9.48; Rh 4.87 -1.35 -9.48; Si -6.29 -0.57 8.72; C 5.34 0.99 9.34; C -5.41 0.99 9.34; Si -0.03 0.98 11.24; Rh 6.23 1.00 -9.48; Si -0.03 -2.12 11.24; Si 2.65 -0.57 11.24; Si -2.73 -0.57 11.24; Rh 0.86 -0.57 -11.63; C 0.86 -0.57 11.73; Si 2.65 2.54 11.24; Rh -0.49 1.74 -11.70; Si -2.72 2.54 11.24; Rh -1.84 -0.56 -11.70; Si -0.04 4.08 11.24; Rh 2.22 1.76 -11.70; C -1.83 0.98 11.86; Rh -0.47 -2.90 -11.70; C 0.86 2.53 11.88; C -1.83 -2.12 11.88; Rh 3.54 -0.56 -11.70; Rh -3.15 1.76 -11.70; Rh 2.20 -2.91 -11.70; C 3.55 0.98 11.86; Rh 0.85 4.10 -11.70; C 0.86 -3.67 11.86; Si 5.34 0.98 11.24; Rh -4.51 -0.57 -11.63; Si -5.41 0.98 11.24; C 3.55 -2.12 11.88; C -4.51 -0.57 11.73; Rh 4.89 1.74 -11.70; Rh 6.24 -0.57 -11.63; C 6.24 -0.57 11.73"}, "run_times": ["relaxations with the learned potential PET-MAD, which propose the guest's sites, 3 runs (108 to 156 atoms): 82 to 688 s each on 16 vCPUs (AMD EPYC).", "r²SCAN relaxation, 15 runs (108 to 157 atoms): 100 to 1,066 s each on 8 vCPUs (AMD EPYC, Intel Xeon).", "r²SCAN single point, with a search for lower electronic states, in the DFT code, 6 runs (108 to 157 atoms): 33 to 193 s each on one H200.", "r²SCAN single point, with a search for lower electronic states, in the DFT code (108 atoms): 38 s on one H100.", "PBEsol stresses of the perfect crystal, for its lattice, in the DFT code (1 atoms): 6 s on 16 vCPUs (AMD EPYC).", "PBEsol single point, with a search for lower electronic states, in the DFT code (108 atoms): 242 s on 16 vCPUs (AMD EPYC).", "PBEsol single point, with a search for lower electronic states, in the DFT code, 6 runs (108 to 157 atoms): 22 to 66 s each on one H200.", "RPBE stresses of the perfect crystal, for its lattice, in the DFT code (1 atoms): 5 s on 16 vCPUs (AMD EPYC).", "RPBE single point, with a search for lower electronic states, in the DFT code (108 atoms): 217 s on 16 vCPUs (AMD EPYC).", "RPBE single point, with a search for lower electronic states, in the DFT code, 6 runs (108 to 157 atoms): 19 to 89 s each on one H200.", "r²SCAN single point, with a search for lower electronic states, in the DFT code, 7 runs (156 to 157 atoms): 879 to 1,090 s each on 16 vCPUs (AMD EPYC).", "r²SCAN relaxation, 3 runs (156 atoms): 34 to 41 s each on one H200.", "r²SCAN relaxation, 3 runs (157 atoms): 1,393 to 1,632 s each on 16 vCPUs (AMD EPYC).", "r²SCAN relaxation, in which at least one calculation stopped for want of memory: 1,463 s on 16 vCPUs (AMD EPYC).", "r²SCAN single point, with a search for lower electronic states, in the DFT code (157 atoms): 1,583 s on 32 vCPUs (Intel Xeon).", "PBEsol single point, with a search for lower electronic states, in the DFT code (157 atoms): 927 s on 32 vCPUs (Intel Xeon).", "RPBE single point, with a search for lower electronic states, in the DFT code (157 atoms): 1,596 s on 32 vCPUs (Intel Xeon)."]}